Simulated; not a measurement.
{"formula": "Li2NdPmSe4", "space_group": "P2/m", "property": "refractive index and optical absorption", "method": {"name": "r²SCAN by independent particles, moved to HSE06's gap, without excitons, local fields, phonons or spin–orbit coupling", "program": "our DFT code", "known_error": "We have no test with 4f electrons held in the core, and in our tests on 54 other crystals with direct gaps over 1.2 eV, it missed the refractive index measured below the gap by 3% on average."}, "notes": ["The 4f electrons of Nd and Pm are held in the core, so every transition from or to them is missing, and the real crystal can absorb light below these onsets.", "The onsets share the error of HSE06's gap. In our tests on six semiconductors with 4f electrons in the core, HSE06's gap was narrower than the measured one, mostly an edge of absorption, by 0.35 eV on average and by up to 0.6.", "The remaining notes are on the crystal's structure and ground state.", "Nd and Pm are calculated as trivalent, with their 4f electrons held in the core, so those moments and levels are left out. Their PAW files are pslibrary's, regenerated with an added f projector that was set by agreement with VASP.", "The gap in r²SCAN is typically 20 to 30% too narrow, by our tests."], "structure": {"cell": {"a": 6.965, "b": 4.185, "c": 7.249, "beta": 110.3}, "sites": [["Li", "1a", 0, 0, 0], ["Li", "1f", 0, 0.5, 0.5], ["Nd", "1e", 0.5, 0.5, 0], ["Pm", "1g", 0.5, 0, 0.5], ["Se", "2m", 0.2422, 0, 0.7458], ["Se", "2n", 0.243, 0.5, 0.2493]], "relaxed_in": "r²SCAN", "starting_structure": "a calculated one from the Alexandria database"}, "values": {"refractive_index_at_long_wavelengths": 2.51, "electronic_permittivity": 6.28, "refractive_index_at_589_nm": 2.72, "refractive_index_at_589_nm_by_polarisation": {"perpendicular to the bc plane": 2.62, "along b": 2.76, "along c": 2.76}, "birefringence_at_long_wavelengths": 0.109, "birefringence_at_589_nm": 0.144, "abbe_number": null, "onset_of_direct_absorption_at_1_per_μm_eV": 3.08, "onset_above_band_gap_eV": 0.95, "onset_of_direct_absorption_at_10_per_μm_eV": 3.17, "direct_absorption_at_589_nm_per_μm": 0, "efficiency_of_an_ideal_solar_cell_0.5_μm_thick_by_direct_absorption_percent": 2.5}, "ground_state": {"method": "r²SCAN", "program": "our DFT code", "energy_above_hull_meV_per_atom": 0, "magnetic_order_without_4f_moments": "none"}, "notes_on_the_results": {"notes": ["Every transition is moved up by 0.39 eV, which makes the least direct gap 2.14 eV, as in HSE06. That is also its band gap, to within 0.02 eV.", "The transition across r²SCAN's least direct gap, at Γ, is forbidden or nearly so: its Kane energy 2|p|²/m is under 0.01 eV. The first transition at that point whose mean Kane energy is 1 eV or more lies 0.98 eV higher.", "Direct absorption that is under 1 per μm, but can still matter in a thick piece, begins at the least direct gap of 2.14 eV.", "The polarisations' onsets lie close together: their spread, from where one reaches 1 per μm to where all do, is 0.02 eV.", "Up to 9 eV, the mean ε₂, smoothed by 0.1 eV, has peaks of 11 at 3.8 eV and 12 at 6.1 eV.", "The mean index rises by 0.2063 from 656 to 486 nm, for an Abbe number of 8.3, which doesn't count, since the crystal absorbs at or near those wavelengths.", "Sunlight (AM1.5G) offers 11.9 mA/cm² above the band gap of 2.13 eV, of which a film 500 nm thick on a mirror, with no reflection at its front, absorbs 1.5. With only the radiative loss of a perfect absorber with that gap, a film's efficiency would be 2.5%."]}, "run_times": {"this_property": ["Our DFT code, HSE06 single point with band energies (8 atoms, 48 k-points, bands at 3 k-points): 71 s on 16 vCPUs (Intel Xeon).", "Our DFT code, r²SCAN single point with independent-particle optics (8 atoms, 96 k-points, 48-point k-mesh for the optics, 93 bands, k·p interpolation between the k-points): 80 s on 4 vCPUs (Intel Xeon).", "Our DFT code, r²SCAN single point with independent-particle optics (8 atoms, 96 k-points, 1 k-point for the optics, 25 empty bands): 19 s on 4 vCPUs (Intel Xeon).", "Together these used 26 vCPU-minutes."]}}